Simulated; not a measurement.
{"formula": "SrCaI2Br2", "space_group": "C2/m", "property": "refractive index and optical absorption", "method": {"name": "r²SCAN+rVV10 by independent particles, moved to HSE06's gap, without excitons, local fields, phonons or spin–orbit coupling", "program": "dft", "known_error": "In our tests on 54 crystals with direct gaps over 1.2 eV, it missed the refractive index measured below the gap by 3% on average, while Abbe numbers were about a quarter too high, and absorption near the edge was often only half the measured."}, "notes": ["Local fields would lower the index and the absorption most for light polarised perpendicular to its layers. In our tests on four layered semiconductors, that index less the one within the layers was 0.2 to 0.6 too high, so a large birefringence may be half the real one, and a small one many times too small or of the wrong sign. If p, d or f levels of I form a band edge, spin–orbit coupling mixes them, which can brighten a weak or forbidden transition, though not one that parity forbids, and can shrink the spread between polarisations.", "The onsets rest on HSE06's gap, which is too narrow in such halides, and leave out excitons, which lower a real edge and so take back part of that error. In our tests on five, that gap lay from 1.5 eV under the measured edge of absorption to 0.3 above it.", "The remaining notes are on the crystal's structure and ground state.", "The gap of a halide in r²SCAN+rVV10 is typically 25 to 35% too narrow, by our tests.", "With spin–orbit coupling a gap in r²SCAN+rVV10 is usually too narrow, so it needn't be nearer the real one than the gap without."], "caution": "Some of these results are doubtful; see the notes after them.", "values": {"refractive_index_at_long_wavelengths": 1.82, "electronic_permittivity": 3.32, "refractive_index_at_589_nm": 1.86, "refractive_index_at_589_nm_by_polarisation": {"nearly perpendicular to the bc plane": 1.85, "at 8° from c": 1.87, "along b": 1.88}, "birefringence_at_long_wavelengths": 0.029, "birefringence_at_589_nm": 0.032, "abbe_number": 28, "onset_of_direct_absorption_at_1_per_μm_eV": 5.2, "onset_above_band_gap_eV": 0.29, "onset_of_direct_absorption_at_10_per_μm_eV": 5.56, "direct_absorption_at_589_nm_per_μm": 0, "efficiency_of_an_ideal_solar_cell_0.5_μm_thick_by_direct_absorption_percent": 0.0}, "structure": {"cell": {"a": 15.292, "b": 4.503, "c": 7.777, "beta": 118.59}, "sites": [["Sr", "2a", 0, 0, 0], ["Ca", "2d", 0, 0.5, 0.5], ["I", "4i", 0.1363, 0, 0.7787], ["Br", "4i", 0.3878, 0, 0.713]], "relaxed_in": "r²SCAN+rVV10", "starting_structure": "a calculated one, made by putting other elements into a structure from the Materials Project or the Crystallography Open Database and relaxing it with the learned potential PET-OMat"}, "ground_state": {"method": "r²SCAN+rVV10", "program": "dft", "energy_above_hull_meV_per_atom": 42, "magnetic_order": "none"}, "notes_on_the_results": {"notes": ["Every transition is moved up by 0.60 eV, which makes the least direct gap 5.07 eV, as in HSE06. The band gap in HSE06 is 4.91 eV, and without phonons nothing is absorbed between the two.", "The transition across r²SCAN+rVV10's least direct gap, at Γ, is weak: its Kane energy 2|p|²/m is 0.36 eV, as a mean over polarisations. The first transition at that point whose mean Kane energy is 1 eV or more lies 0.15 eV higher.", "Some polarisation reaches 1 per μm at 5.10 eV, and at 5.57 eV all of them do, a spread of 0.46 eV. The first polarisation lies at 56° from a and the last at 30° from a, 86° apart.", "Up to 12 eV, the mean ε₂, smoothed by 0.1 eV, has a peak of 6.0 at 8.1 eV.", "Spin–orbit coupling, which is left out, narrows the least direct gap by 0.24 eV, and may move the onsets by as much."]}, "run_times": {"this_property": ["HSE06 single point with band energies (6 atoms, 36 k-points, bands at 4 k-points): 11 s on 16 vCPUs (Intel Xeon).", "r²SCAN+rVV10 single point with independent-particle optics (6 atoms, 72 k-points, 36-point k-mesh for the optics, 84 bands, k·p interpolation between the k-points): 37 s on 4 vCPUs (AMD EPYC).", "r²SCAN+rVV10 single point with independent-particle optics (6 atoms, 72 k-points, 1 k-point for the optics, 29 empty bands): 40 s on 4 vCPUs (Intel Xeon).", "Together these used 8.1 vCPU-minutes."]}}